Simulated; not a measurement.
{"formula": "Li2O", "space_group": "Fm-3m", "property": "point defect", "of": {"defect": "O vacancy"}, "method": {"name": "HSE06 supercell at one k-point, with the atoms held where r²SCAN left them after a search in PBEsol, and corrected for its size", "program": "VASP 6.6.1, with our DFT code for the band gap and the permittivities, and pydefect 0.10.1 for the correction", "known_error": "Seven anion vacancies' levels were 0.5 eV from measured ones on average."}, "notes": ["Charges from +2 to 0 were calculated, in a supercell of 81 atoms whose images lie 9.7 Å apart. There, at one mean-value k-point, away from Γ, VASP relaxed six defect structures with PBEsol, and then, with r²SCAN, the best at each charge that the defect held. A relaxation stops, often at its first step in the second functional, once it is predicted to gain under 4 meV more in the first or 8 meV in the second, and that gain is counted. One that runs out of steps may have up to 50 meV left. The size correction (after Kumagai and Oba) uses a static permittivity of 7.0.", "The remaining notes are on the crystal's structure and ground state.", "The gap in r²SCAN is typically 20 to 30% too narrow, by our tests."], "caution": "Some of these results are doubtful; see the notes after them.", "values": {"host_band_gap_eV": 6.66, "stable_charges": [2, 1, 0], "further_charges_may_be_stable": true, "transition_levels": [{"charges": "+2/+1", "above_valence_band_eV": 2.13, "below_conduction_band_eV": 4.52}, {"charges": "+1/0", "above_valence_band_eV": 3.7, "below_conduction_band_eV": 2.96}]}, "structure": {"cell": {"a": 4.573}, "sites": [["Li", "8c", 0.25, 0.25, 0.25], ["O", "4a", 0, 0, 0]], "relaxed_in": "r²SCAN", "starting_structure": "a measured one from the Crystallography Open Database"}, "ground_state": {"method": "r²SCAN", "program": "our DFT code", "energy_above_hull_meV_per_atom": 0, "magnetic_order": "none"}, "notes_on_the_results": {"notes": ["VASP then ran HSE06 on three of the defect's structures and on the perfect cell, with the atoms held. Those are the states that were stable in r²SCAN or might become so, and the hybrid hasn't tested any other charge. The valence-band top is the perfect cell's highest level, moved by r²SCAN's step from its k-point to the true top, and the gap of 6.7 eV is HSE06's by our DFT code.", "As the Fermi level rises through the gap, the defect's charge goes from +2 to +1, then 0. (+2/+1) lies 2.13 eV above the valence-band top and 4.52 eV below the conduction-band bottom. (+1/0) lies 3.70 eV above the valence-band top and 2.96 eV below the conduction-band bottom. No negative state was found to be stable in the gap.", "Counting from the valence-band top, the study from r²SCAN's energies, in the same gap, has (+2/+1) at 2.12 eV; (+1/0) at 3.79 eV.", "At a charge of +2, its 8 nearest Li (at first 1.98 Å away) move about 0.3 Å outwards. At a charge of +1, with one unpaired electron, its 8 nearest Li (at first 1.98 Å away) move about 0.15 Å outwards. At a charge of 0, its 8 nearest Li (at first 1.98 Å away) move about 0.1 Å outwards.", "No run was made at a negative charge, since the search stops where PBEsol shows no level of the defect's own for more electrons, so such a state isn't ruled out.", "HSE06 often makes so wide a gap too narrow, by a few tenths of an eV or, in the widest, by over 2 eV, so levels may lie further from one edge or both than is given, and one just inside the true gap may be missed."]}, "run_times": {"this_property": ["Our DFT code, r²SCAN single point (3 atoms, 7×7×7 k-mesh): 1 s on 4 vCPUs (AMD EPYC).", "Our DFT code, HSE06 single point with band energies (3 atoms, 6×6×6 k-mesh, bands at 1 k-point): 3 s on 16 vCPUs (Intel Xeon).", "Our DFT code, r²SCAN single point with band energies (3 atoms, 9×9×9 k-mesh, bands at 4 k-points): 1 s on 4 vCPUs (AMD EPYC).", "Our DFT code, r²SCAN DFPT Γ-point phonons, permittivity and Born charges with their ground state (3 atoms, 7×7×7 k-mesh): 3 s on 4 vCPUs (AMD EPYC).", "pydefect, finite-size charge corrections, 8 runs: 2 to 3 s each on 4 vCPUs, summing to 20 s.", "Its runs, timed or not, include those on the perfect crystal, and the semilocal search for the defect's structures."]}}